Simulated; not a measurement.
{"formula": "ScCo5", "space_group": "F-43m", "property": "magnetic moments under pressure", "method": {"name": "r²SCAN, from cells of slightly less and more volume with the shape and atoms relaxed, at 0 K", "program": "dft", "known_error": "In our tests of r²SCAN on three strongly magnetic metals, the net moment's fall with pressure was within 12% of the measured one in two of them, but three times too small in YFe₂, and in 29 crystals whose d ln m/d ln V was 1 or more, another meta-GGA found no magnetic order in half, and typically differed by a factor of two in the rest."}, "notes": ["The remaining notes are on the crystal's structure and ground state.", "r²SCAN puts the magnetic metals Cr, Fe and Co too low in energy beside many of their compounds, so one that has been made can seem unstable, most of all where that element is among its competing phases.", "r²SCAN can give a metal moments that are too large, or that the real one lacks, and can choose the wrong order."], "structure": {"cell": {"a": 6.699}, "sites": [["Sc", "4a", 0, 0, 0], ["Co", "4c", 0.25, 0.25, 0.25], ["Co", "16e", 0.6251, 0.6251, 0.6251]], "relaxed_in": "r²SCAN", "starting_structure": "a calculated one from the Alexandria database"}, "values": {"log_moment_slope_with_log_volume": 0.64, "hydrostatic_bulk_modulus_GPa": 164}, "ground_state": {"method": "r²SCAN", "program": "dft", "energy_above_hull_meV_per_atom": 46, "magnetic_order": "ferromagnetic"}, "notes_on_the_results": {"notes": ["With 2% less and more volume (steps of 0.02 in ln V), and the shape and atoms relaxed, in the same magnetic order, the pressure changes by +3.43 and −3.11 GPa, which is a bulk modulus of 164 GPa.", "The integral of the spin density's size, which is 1.78 μB per atom, changes by −1.28% when squeezed and by +1.29% when stretched, so d ln m/d ln V is 0.64. The net moment changes by −0.058 and +0.063 μB per formula unit."]}, "run_times": {"this_property": ["r²SCAN relaxation in a fixed cell, 3 runs (6 atoms, 11×11×11 k-mesh, spin-polarised): from 13 s (2 steps) to 22 s (3 steps) on 16 vCPUs (Intel Xeon), summing to 55 s."]}}